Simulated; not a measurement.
{"formula": "Nb2V2W", "space_group": "Cmcm", "property": "Bader charges", "method": {"name": "r²SCAN, with Bader's analysis of the density", "program": "our DFT code", "known_error": "In our tests on over 100 crystals, our DFT code's and VASP's mean charges of an element differed by 0.01 e in the median, and by about 0.3 e at most, in perchlorates, where our DFT code's match a calculation with all the electrons."}, "notes": ["Sites are numbered by element in the order of the structure's list, and are given only where an element's atoms differ by 0.05 e or more.", "A Bader charge is not an oxidation state: in a salt it's usually smaller, and in an alloy it also counts how the atoms share the space.", "Our own script averages the atoms' charges, and gives any maximum of the density on a bond between two like atoms of a non-metal or metalloid to those atoms.", "Electrons between the atoms, as in an electride, count as an atom's unless the density has a maximum there.", "The values leave out spin–orbit coupling."], "caution": "The crystal's structure or ground state is in some doubt; see the notes after the results.", "structure": {"cell": {"a": 3.188, "b": 22.008, "c": 4.486}, "sites": [["Nb", "4c", 0, 0.1414, 0.25], ["Nb", "4c", 0, 0.752, 0.25], ["V", "4c", 0, 0.5425, 0.25], ["V", "4c", 0, 0.9553, 0.25], ["W", "4c", 0, 0.3592, 0.25]], "relaxed_in": "r²SCAN", "starting_structure": "a calculated one from the Alexandria database"}, "values": {"mean_charges_e": {"Nb": 0.28, "V": 0.22, "W": -1.0}, "charges_of_unlike_sites_e": {"Nb1": 0.33, "Nb2": 0.24, "V1": 0.15, "V2": 0.28}, "mean_basin_volumes_Å3": {"Nb": 16.0, "V": 13.1, "W": 20.5}}, "ground_state": {"method": "r²SCAN", "program": "our DFT code", "energy_above_hull_meV_per_atom": 83, "magnetic_order": "antiferromagnetic"}, "notes_on_the_results": {"notes": ["The remaining notes are on the crystal's structure and ground state.", "Only some starts reach its moments, and DFT often gives such a metal moments that the real one lacks, so this one's may not be real.", "In its magnetic order, a distortion shifts atoms by up to 0.01 Å, which is averaged out in the structure that is given."]}, "run_times": {"this_property": ["Our DFT code, r²SCAN single point with Bader charges (20 atoms, 400 k-points, spin-polarised): 7.2 min on 16 vCPUs (Intel Xeon)."]}}